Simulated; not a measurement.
{"formula": "Ag", "space_group": "Fm-3m", "property": "lattice thermal conductivity", "of": {"temperature_K": 300}, "method": {"name": "the phonons' Boltzmann equation with three-phonon, four-phonon and isotope scattering but none by electrons, and wave-like tunnelling between branches, on forces from r²SCAN", "program": "The DFT code, phono3py 4.13 and FourPhonon 1.3, with our own scripts for the force constants", "known_error": "In our test on six metals, against the lattice's part in published calculations that have the electrons' scattering, three came within 15% and three were about 2 to 4 times too high, and four carbides and nitrides that we checked for their high values were 4 to 9 times too high."}, "notes": ["The conductivity is a mean over directions, for the perfect lattice as it is at 0 K, whether or not that survives to this temperature.", "The force constants were fitted to the forces in 66 randomly displaced supercells.", "In r²SCAN the crystal has no gap, or one of under 0.1 eV. Heat that electrons carry, which is most of a good metal's, is left out, and so is their scattering of phonons. In our test, InAs, InSb and black phosphorus, whose calculated gaps are under 0.1 eV, came within 13% of their measured conductivities. Cu, TiC and θ-TaN came within 15% of the lattice's part in published calculations that have that scattering, but W was 4 times as high. Al was about 2 to 3.5 times as high as published even without it.", "The strongest bonds set the cubic forces' share, which says little of a loosely held atom.", "The carriers' medians are weighted by the heat that each mode carries, and that of the free path needn't be the product of the other two. These medians follow whichever modes still carry the heat, so more scattering can raise them.", "Branches are counted from the lowest at each wavevector.", "The phonons' mesh has 29,791 wavevectors, and a listed mode's share of the heat is that of all its equivalent wavevectors together. The modes nearest Γ also stand for the longer waves that the mesh misses, so their shares, and those of the lowest frequencies, depend on the mesh. The four-phonon rates are sampled at random, so the lifetime and share of a mode that is scattered mostly that way can be far off.", "Tunnelling between branches is in the conductivity, and is left out of the shares of the heat and of the medians. Tunnelling isn't calculated again for any figure in grains, with one isotope or without four-phonon scattering.", "The grains' walls are taken to scatter every phonon.", "The heat capacity and the diffusivity too are the vibrations' alone.", "The supercells' electrons are smeared by 0.2 eV, which weakens any anomaly that comes from the Fermi surface.", "Wavevectors q are in the reciprocal axes of the conventional cell."], "structure": {"cell": {"a": 4.105}, "sites": [["Ag", "4a", 0, 0, 0]], "relaxed_in": "r²SCAN", "starting_structure": "a measured one from the Crystallography Open Database"}, "values": {"conductivity_W_per_m_K": 4.3, "isotopically_pure_conductivity_W_per_m_K": 4.3, "conductivity_in_100_nm_grains_W_per_m_K": 3.7, "lattice_thermal_diffusivity_mm2_per_s": 1.8, "isochoric_heat_capacity_MJ_per_m3_K": 2.34, "heat_carriers": {"median_free_path_nm": 5.0, "median_speed_km_per_s": 1.8, "median_lifetime_ps": 2.4, "percent_of_heat_capacity_that_carries_half_the_heat": 12}, "frequency_below_which_heat_is_carried_cm-1": {"50%": 82, "90%": 121}, "percent_of_heat_by_frequency_cm-1": {"0 to 20": 9, "20 to 40": 11, "40 to 60": 11, "60 to 80": 16, "80 to 100": 24, "100 to 120": 18, "120 to 140": 8, "over 140": 3}, "percent_of_heat_by_branch": {"1": 26, "2": 38, "3": 36}, "modes_that_carry_the_most_heat": [{"branch": 3, "at": "q = (2/31, 0, 0)", "equivalent_wavevectors": 6, "frequency_cm-1": 18, "speed_km_per_s": 3.5, "lifetime_ps": 110, "percent_of_heat": 2.6}, {"branch": 3, "at": "q = (1/31, 1/31, 1/31)", "equivalent_wavevectors": 8, "frequency_cm-1": 18, "speed_km_per_s": 4.0, "lifetime_ps": 52, "percent_of_heat": 2.3}, {"branch": 3, "at": "q = (3/31, 1/31, 1/31)", "equivalent_wavevectors": 24, "frequency_cm-1": 33, "speed_km_per_s": 3.8, "lifetime_ps": 20, "percent_of_heat": 1.7}, {"branch": 3, "at": "q = (2/31, 2/31, 0)", "equivalent_wavevectors": 12, "frequency_cm-1": 29, "speed_km_per_s": 3.8, "lifetime_ps": 23, "percent_of_heat": 1.0}, {"branch": 3, "at": "q = (4/31, 2/31, 0)", "equivalent_wavevectors": 24, "frequency_cm-1": 44, "speed_km_per_s": 3.6, "lifetime_ps": 11, "percent_of_heat": 0.7}, {"branch": 1, "at": "q = (3/31, 1/31, 1/31)", "equivalent_wavevectors": 24, "frequency_cm-1": 15, "speed_km_per_s": 2.1, "lifetime_ps": 27, "percent_of_heat": 0.7}, {"branch": 3, "at": "q = (3/31, 3/31, 1/31)", "equivalent_wavevectors": 24, "frequency_cm-1": 44, "speed_km_per_s": 3.7, "lifetime_ps": 8.6, "percent_of_heat": 0.6}, {"branch": 3, "at": "q = (4/31, 0, 0)", "equivalent_wavevectors": 6, "frequency_cm-1": 37, "speed_km_per_s": 3.4, "lifetime_ps": 38, "percent_of_heat": 0.6}], "heat_capacity_weighted_anharmonic_linewidth_percent_of_frequency": 3.4, "cubic_forces_at_classical_thermal_displacements_percent_of_harmonic": 25, "four_phonon_percent_of_heat_carrying_phonons_scattering": 21, "tunnelling_percent_of_conductivity": 1}, "measured": ["Measured: thermal conductivity 418 W/(m K) (>99% purity).", "Measured: thermal conductivity 418 W/(m K) (>99% pure).", "Measured: thermal conductivity 429 W/(m K) (bulk)."], "ground_state": {"method": "r²SCAN", "program": "dft", "energy_above_hull_meV_per_atom": 0, "magnetic_order": "none"}, "notes_on_the_results": {"notes": ["The conductivity would be 41% higher without four-phonon scattering, and 13% lower in the relaxation-time approximation.", "Our own correction for the longest sound waves, which phono3py's mesh samples poorly, gives 3% of the conductivity.", "A separate calculation of its harmonic spectrum, by frozen waves, found no imaginary mode at its own wavevectors."]}, "run_times": {"this_property": ["Drawing of randomly displaced supercells: 1 s on 4 vCPUs (AMD EPYC).", "r²SCAN single point, 64 runs: from 10 s (21 atoms, 45 k-points) to 1.7 min (29 atoms, 84 k-points) on 16 vCPUs, summing to 36 min.", "r²SCAN single point, 6 runs: from 19 s (17 atoms, 50 k-points) to 90 s (19 atoms, 45 k-points) on 4 vCPUs, summing to 6.5 min.", "phono3py and FourPhonon, phonon Boltzmann transport with three-phonon scattering and randomly sampled four-phonon processes, after a fit of force constants to given forces (1 atom, 29,791 three-phonon q-points): 5.5 min on 16 vCPUs (AMD EPYC).", "Together these used 11 vCPU-hours."]}}